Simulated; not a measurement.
{"formula": "LiMn2O4", "space_group": "C2/m", "property": "orbital make-up of the electronic states", "method": {"name": "r²SCAN+U (U = 1.7 eV on Mn), with Löwdin's projections of the states", "program": "our DFT code", "known_error": "In our tests on eleven compounds of Cr to Ni, VASP's U, which acts on other orbitals than our DFT code's, gave the d states 1 to 9 points more of the valence edge, in one made the lowest empty state another band's, and moved the d states' centre up by up to 0.4 eV and the anion's p down by up to 0.6 in the five where those were compared, while another choice of orbitals often changes a share by 10 to 60% of itself."}, "notes": ["Our DFT code projects the states on free atoms' orbitals, made orthogonal by Löwdin's method, and our own script averages over energy, so counts and shares are approximate.", "A shell's centre is the mean energy of the middle 80% of its filled states, over all its element's atoms, and its marks are the means around their 10% and 90% points. Its count includes its share of the bonds, so a formally empty shell has one too.", "What a shell has below the lowest energy that is counted, as in the 2s bands of N, O and F, is left out, so its count can be short.", "Energies are from the valence-band top, and states are counted down to −12 eV. A shell may have gaps between its marks, so its centre is a mean and needn't be a level. Weight in a distant band can pull a mark far out, and the centre too.", "The U lowers the filled states of the shell that it acts on and raises the empty ones, so these figures depend on its size.", "The shares of the highest filled and the lowest empty state are means over any states that are degenerate with them. Those within 0.3 eV can differ, since a flatter band nearby can outweigh that state.", "The rest of the states lies in shells that aren't named, such as most elements' outer s, or in no orbital, as between the atoms. Most metals' empty p shells aren't projected on, so their neighbours' counts and shares take in part of that weight.", "The remaining notes are on the crystal's structure and ground state.", "In our tests on oxides, the gap in r²SCAN with a U missed measured ones by 0.5 eV on average, and was about as often too wide as too narrow.", "r²SCAN+U can choose the wrong magnetic order, or give one to a crystal that really has none.", "With a U, an order of the d orbitals can distort a crystal far more than it really does."], "caution": "The crystal's structure or ground state is in some doubt; see the notes after the results.", "values": {"filled_shells": {"Mn 3d": {"electrons_per_atom": 4.8, "centre_eV": -4.58, "lower_mark_eV": -6.7, "upper_mark_eV": -2.0}, "O 2p": {"electrons_per_atom": 5.0, "centre_eV": -4.02, "lower_mark_eV": -6.3, "upper_mark_eV": -2.1}}, "shares_within_0.3_eV_of_the_valence_band_top_percent": {"O 2p": 54, "Mn 3d": 43, "the rest": 3}, "shares_within_0.3_eV_of_the_conduction_band_bottom_percent": {"Mn 3d": 66, "O 2p": 26, "the rest": 8}, "shares_of_the_highest_filled_state_percent": {"O 2p": 58, "Mn 3d": 39, "the rest": 3}, "shares_of_the_lowest_empty_state_percent": {"Mn 3d": 56, "O 2p": 29, "the rest": 15}, "other_spins_edge_below_the_valence_band_top_eV": 0.09, "other_spins_edge_above_the_conduction_band_bottom_eV": 0.18, "top_and_bottom_have_opposite_spins": false}, "structure": {"cell": {"a": 10.359, "b": 5.682, "c": 5.727, "beta": 123.2}, "sites": [["Li", "4i", 0.3878, 0, 0.6369], ["Mn", "2a", 0, 0, 0], ["Mn", "2c", 0, 0, 0.5], ["Mn", "4e", 0.25, 0.25, 0], ["O", "4i", 0.2518, 0, 0.2223], ["O", "4i", 0.2529, 0, 0.7818], ["O", "8j", 0.0271, 0.2264, 0.7763]], "relaxed_in": "r²SCAN+U (U = 1.7 eV on Mn)", "starting_structure": "a measured one from the Crystallography Open Database"}, "ground_state": {"method": "r²SCAN+U", "program": "our DFT code", "energy_above_hull_meV_per_atom": 3, "magnetic_order": "ferrimagnetic"}, "notes_on_the_results": {"notes": ["The remaining notes are on the crystal's structure and ground state.", "The crystal's structure is within 0.1 Å of space group Imma.", "The crystal's relaxation began in space group Fd-3m with 14 atoms in the primitive cell, and didn't keep that symmetry.", "The electrons with a U may settle in several states, and this is the lowest that a search found in this cell."]}, "run_times": {"this_property": ["Our DFT code, r²SCAN+U single point with density of states (14 atoms, 294 k-points, 2,028-point k-mesh for the density of states, spin-polarised): 69 s on 16 vCPUs (AMD EPYC)."]}}